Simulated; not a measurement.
{"formula": "CaAgSeI", "space_group": "R-3m", "property": "electric field gradients and quadrupole couplings", "method": {"name": "r²SCAN+rVV10", "program": "dft", "known_error": "In our tests on 74 crystals, 83 quadrupole couplings of various elements lay typically 10% from the measured ones, and within 25% four times in five, though small ones can be far off."}, "notes": ["The gradients are for atoms at rest. Vzz is the tensor's principal value of largest size. A coupling is the size of eQVzz/h, for the isotope's tabulated quadrupole moment Q (Stone, IAEA, INDC(NDS)-0833, 2021).", "Spin–orbit coupling is left out, which can move the gradients at and beside I. In our tests it moved some heavy elements' by next to nothing, and Bi's in Bi₂Se₃ by over half.", "The remaining notes are on the crystal's structure and ground state.", "r²SCAN+rVV10 puts Cu's and Ag's filled d levels too high, so such a compound's gap is typically 0.6 to 1.1 eV too narrow, and can close."], "values": {"sites": {"Ag": {"Vzz_1e21_V_per_m2": -1.2, "asymmetry": 0.0}, "Ca": {"Vzz_1e21_V_per_m2": 0.26, "asymmetry": 0.0, "isotope": "43Ca", "quadrupole_coupling_size_MHz": 0.254, "highest_NQR_line_MHz": 0.055}, "Se": {"Vzz_1e21_V_per_m2": 3.76, "asymmetry": 0.0}, "I": {"Vzz_1e21_V_per_m2": 1.73, "asymmetry": 0.0, "Vzz_axis": "along c", "isotope": "127I", "quadrupole_coupling_size_MHz": 28.8, "highest_NQR_line_MHz": 8.64}}}, "structure": {"cell": {"a": 4.351, "c": 42.385}, "sites": [["Ag", "6c", 0, 0, 0.1855], ["Ca", "6c", 0, 0, 0.4175], ["Se", "6c", 0, 0, 0.1212], ["I", "6c", 0, 0, 0.2924]], "relaxed_in": "r²SCAN+rVV10", "starting_structure": "a calculated one from the Alexandria database"}, "ground_state": {"method": "r²SCAN+rVV10", "program": "dft", "energy_above_hull_meV_per_atom": 20, "magnetic_order": "none"}, "notes_on_the_results": {"notes": ["By Löwdin's projections, I's p orbital along the axis of Vzz holds 1.80 electrons, and the two across it 1.80 each on average. These counts move charge from anions to cations, so they compare only between sites with like neighbours, and to about 0.03 electron. In our tests an imbalance of under 0.2 electron followed the gradient poorly."]}, "run_times": {"this_property": ["r²SCAN+rVV10 single point with electric field gradients (8 atoms, 196 k-points): 26 s on 4 vCPUs (Intel Xeon).", "r²SCAN+rVV10 single point (8 atoms, 196 k-points): 30 s on 4 vCPUs (Intel Xeon).", "Together these used 3.7 vCPU-minutes."]}}